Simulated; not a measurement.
{"formula": "KScCr2O8", "space_group": "P-3m1", "property": "spin–orbit splittings at the band edges", "method": {"name": "r²SCAN with spin–orbit coupling", "program": "dft", "known_error": "In our tests on 11 semiconductors with no atom heavier than tellurium, r²SCAN's split-off energies were typically 5% under the measured ones (in Carrier and Wei, arXiv:cond-mat/0403409), while its gaps are usually too narrow, and its spin splittings have had only one test against measurement (Sakano et al., arXiv:1205.3005)."}, "notes": ["The bands, and so the gap, were made self-consistent with spin–orbit coupling, with no atom moved.", "The crystal has an inversion, which with time reversal keeps every level twofold, so no band's spins are split.", "The remaining notes are on the crystal's structure and ground state.", "In a chromate or an alkali metal's vanadate, the gap in r²SCAN can be too wide, as four were by 15 to 23% in our tests."], "values": {"r²SCAN_gap_without_the_coupling_eV": 2.64, "r²SCAN_gap_with_the_coupling_eV": 2.63, "valence_top_at": "Γ", "conduction_bottom_at": "Γ", "valence_spin_splitting_meV": 0, "valence_spin_splitting_coefficient_α_eV_Å": 0, "conduction_spin_splitting_meV": 0, "conduction_spin_splitting_coefficient_α_eV_Å": 0}, "structure": {"cell": {"a": 5.55, "c": 7.266}, "sites": [["K", "1a", 0, 0, 0], ["Sc", "1b", 0, 0, 0.5], ["Cr", "2d", "1/3", "2/3", 0.2501], ["O", "2d", "1/3", "2/3", 0.0308], ["O", "6i", 0.1708, 0.8292, 0.324]], "relaxed_in": "r²SCAN", "starting_structure": "a calculated one from the Alexandria database"}, "ground_state": {"method": "r²SCAN", "program": "dft", "energy_above_hull_meV_per_atom": 0, "magnetic_order": "none"}, "notes_on_the_results": {"notes": ["Without the coupling, neither edge is a threefold level that lies clear of the other bands, so no split-off energy is given."]}, "run_times": {"this_property": ["r²SCAN+SOC single point with band energies (12 atoms, 4×4×4 k-mesh, with a search for the band edges over many further k-points): 9 s on 16 vCPUs (Intel Xeon)."]}}